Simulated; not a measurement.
{"formula": "Rb3Mn2GeCl9", "space_group": "P-3m1", "property": "magnetic ordering temperature, exchange couplings and magnons", "method": {"name": "r²SCAN+U+rVV10 (U = 1.7 eV on Mn) fit to collinear orders' energies, with a classical Monte Carlo", "program": "The DFT code and UppASD 6.0.2", "known_error": "On oxides and fluorides with a U it was mostly too low, and came within a quarter of the measured ordering temperature for 7 of 9 in our first test but only 1 of 11 in a second, where it gave 0.1 to 2 times the measured one, and it was far too high for a ferromagnetic iodide."}, "notes": ["The couplings are from the energies of collinear orders, with the relaxed crystal held. 12 runs were made, in cells of up to 30 atoms. The k-meshes have 16 to 36 points.", "The Curie–Weiss temperature is much rougher than an ordering temperature, and can have the wrong sign where couplings compete.", "With the same couplings, quantum spins S would have mean-field and Curie–Weiss temperatures (S + 1)/S times as large as these classical ones.", "With a U the couplings and magnons may still be too strong. Classical spins order too low, which can hide that in the temperature.", "The remaining notes are on the crystal's structure and ground state.", "In our tests on five chlorides and bromides, the gap in r²SCAN with a U was up to 1.5 eV too narrow.", "r²SCAN+U+rVV10 can choose the wrong magnetic order, or give one to a crystal that really has none."], "caution": "Some of these results are doubtful; see the notes after them.", "values": {"neel_temperature_K": null}, "structure": {"cell": {"a": 7.197, "c": 8.822}, "sites": [["Rb", "1a", 0, 0, 0], ["Rb", "2d", "1/3", "2/3", 0.3335], ["Mn", "2d", "1/3", "2/3", 0.8384], ["Ge", "1b", 0, 0, 0.5], ["Cl", "3e", 0.5, 0, 0], ["Cl", "6i", 0.1702, 0.8298, 0.6719]], "relaxed_in": "r²SCAN+U+rVV10 (U = 1.7 eV on Mn)", "starting_structure": "a calculated one from the Alexandria database"}, "ground_state": {"method": "r²SCAN+U+rVV10", "program": "dft", "energy_above_hull_meV_per_atom": 22, "magnetic_order": "antiferromagnetic"}, "notes_on_the_results": {"notes": ["The fit is too poor for any of the figures below to be given as a value. Such a misfit comes from couplings of more than two spins, from orbitals that are filled differently in different orders, or from longer couplings than could be fitted.", "They are fitted to E = −Σ J e·e over pairs of unit vectors, so a positive J favours parallel spins. There are 5 couplings, out to 8.8 Å, which take in those of longer bonds. Of the couplings, 4 are too small to tell from none, and taken as none. The fit misses the energies by 2.2 meV per spin, where those energies span 20 meV per spin. The spins are Mn 5.0 μB, by the orders' net moments.", "The chief couplings in meV, each with the first atom's number of such neighbours and how their spins lie: Mn–Mn −5.98 (3 at 5.04 Å, opposed).", "All of one atom's couplings add up to: Mn +18.0 meV. In such a sum each counts as positive where it favours this order. In the model, parallel spins lie 18 meV per spin above this order, with the structure held.", "In the model this order is stable against every small turn, so no spiral, canting or other order lies lower.", "In a classical Monte Carlo (UppASD) it orders at 25 K, against 69 K in mean field. In one direction its order has next to no stiffness, since its layers or chains are hardly coupled or since couplings cancel, and a lone layer or chain of such spins never quite orders. So the Monte Carlo's figure is only an estimate: the temperature at which the order spreads across the finite sample that was simulated, or across one of its layers. Whether and where the real crystal orders would depend on its anisotropy and on quantum fluctuations, which are left out. The Curie–Weiss temperature is −69 K for these classical spins.", "Magnons, by UppASD's linear spin-wave theory without anisotropy: their band is 7.2 meV wide, and long waves travel at 3.2 km/s in the fastest direction. The long waves' speed in the slowest direction couldn't be settled."]}, "run_times": {"this_property": ["r²SCAN+U+rVV10 single point, 2 runs (15 atoms, 36 k-points, spin-polarised): 13 to 18 s each on 4 vCPUs (Intel Xeon).", "r²SCAN+U+rVV10 single point, 10 runs (30 atoms, spin-polarised): from 13 s (18 k-points) to 41 s (16 k-points) on 16 vCPUs (Intel Xeon), summing to 4.2 min.", "UppASD, classical Heisenberg Monte Carlo temperature scan with the model's ground state and spin waves (2 spins and 3 couplings per cell, supercells of some thousands of spins): 32 s on 16 vCPUs (AMD EPYC).", "Together these used 78 vCPU-minutes."]}}